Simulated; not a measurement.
{"formula": "NaLiCdBr4", "space_group": "Imma", "property": "barrier to an ion's migration", "of": {"ion": "Li", "charge": 1, "mechanism": "interstitial", "path": "the easiest that leads in all three directions"}, "method": {"name": "r²SCAN+rVV10 in a supercell, on paths from nudged elastic bands in the learned potential PET-MAD", "program": "The DFT code, with UPET 0.3.1 and ASE 3.30 for the paths", "known_error": "For insulators' own interstitials we have compared only four barriers with measurements, and plain r²SCAN was 0.2 to 0.4 eV too low for F in three fluorites, and 0.06 for Ag in AgBr."}, "notes": ["The barrier is the least energy, above the lowest form of one isolated interstitial, at which the hops that were found join into one network in three directions. The energy to make the interstitial, its binding to other defects, and zero-point motion are left out.", "The supercell has 56 atoms and repeats every 11.5 Å, with the crystal's lattice held. The interstitial is made by adding Li⁺, against a uniform background charge, so no polaron goes with it.", "The potential's own figures, the hops' lengths, the neighbours at the saddle and the size corrections come from structures that the learned potential PET-MAD relaxed and DFT didn't. The potential was trained on r²SCAN, and has no notion of charge.", "Each energy has its own size correction, for the strain between the defect and its periodic copies, which the potential finds in a cell of 280 atoms.", "The search follows a limited number of forms and hops, and can miss a lower path.", "Fixed settings of the search for hops, unless a run says otherwise: BFGS relaxes the defect's forms to 0.015 eV/Å or for 150 steps, whichever comes first. Each hop is first relaxed halfway along, in up to 5 of the roomiest ways past the atoms in between. Only hops that may bear on a barrier, and a few more, get a band, by one of those ways. Another way gets one only if its middle lies below that band's top, so a lower way can be missed. A band starts with 5 to 9 images between its ends, and has springs of 1 eV/Å² and the improved tangent. FIRE moves it to 0.3 eV/Å or for 25 steps, and then, with its top image climbing and looser limits for the others, to 0.04 eV/Å or for 80 steps. A band that passes a resting place is split there. A top image that hasn't settled is then moved on its own, by BFGS. A hop is given up if its ends relax to other places, if over 0.12 eV/Å is left on its top image, or if an atom jumps over 2.2 Å between images. In a larger cell BFGS relaxes each form and saddle to 0.01 eV/Å or for 110 steps, with a saddle kept from moving along its unstable mode, or along its band if none is found. It counts as lost there if its fastest atom's distance to one of its 4 nearest neighbours changes by over 0.3 Å. Any band still running 120 minutes into the search is stopped, and so is any relaxation at 180 minutes.", "Fixed settings of the denser bands in PET-MAD: up to 12 hops that still have no saddle, and may decide the easiest path or the barrier that was asked for, get such bands from two starts, and keep the lower. Those have 7 to 35 images between their ends, whatever number the run has set, and springs of 5 eV/Å². FIRE moves them whole for up to 250 steps, and only then do their top images climb, by BFGS. They are given up 220 minutes into the search, and in this potential the search's other two limits on time are 180 minutes longer than usual.", "Fixed settings of DFT's correction of a hop: it takes up to 10 quasi-Newton steps, which start from the potential's force constants and move no atom over 0.2 Å. They end once the next is predicted to change the energy by under 0.02 eV, or 0.06 after the last that is allowed, and that change is added. A saddle whose first forces reach 0.15 eV/Å (rms) is also tested by a step off it, if any step is left.", "The remaining notes are on the crystal's structure and ground state.", "The gap of a halide in r²SCAN+rVV10 is typically 25 to 35% too narrow, by our tests."], "caution": "Some of these results are doubtful; see the notes after them.", "values": {"barrier_in_all_three_directions_eV": 0.52, "hops_calculated_in_DFT": [{"between": "form A and form B", "length_Å": 2.02, "direction": "in the ac plane", "saddle_above_the_lowest_form_eV": 0.44}, {"between": "form A and form C", "atoms_move_in_step": false, "atoms_move_by_Å": [2.09, 2.02, 0.79], "saddle_above_the_lowest_form_eV": 0.5}, {"between": "form C and form C", "atoms_move_in_step": false, "atoms_move_by_Å": [1.94, 1.94, 1.06], "saddle_above_the_lowest_form_eV": 0.52}, {"between": "form C and form C", "atoms_move_in_step": false, "atoms_move_by_Å": [1.94, 1.94, 1.03], "saddle_above_the_lowest_form_eV": 0.53}, {"between": "form B and form C", "length_Å": 2.09, "saddle_above_the_lowest_form_eV": 0.56}], "energy_above_the_lowest_form_eV": {"the form that turned up along a path": 0.0, "form B": 0.44, "form C": 0.49}, "neighbours_of_the_ion_that_moves_farthest": {"at_the_limiting_saddle": "3 Br at 2.42 to 2.52 Å and 2 Li at 3.47 to 3.92 Å", "nearest_other_atom_there": "Br at 3.48 Å", "nearest_Br_there_had_they_not_moved": "2.28 to 2.50 Å", "nearest_Br_when_it_is_on_its_lattice_site": "4 at 2.50 to 2.61 Å"}, "size_correction_in_the_barrier_eV": 0.03, "by_the_learned_potential_alone": {"barrier_in_all_three_directions_eV": 0.55, "energies_along_the_limiting_hop_without_size_correction_eV": [0.43, 0.48, 0.51, 0.47, 0.43, 0.46, 0.51, 0.49, 0.43], "limiting_hop_bows_by_Å": 0.0}}, "structure": {"cell": {"a": 8.073, "b": 8.211, "c": 11.433}, "sites": [["Na", "4c", 0.25, 0.25, 0.25], ["Li", "4e", 0, 0.25, 0.6402], ["Cd", "4a", 0, 0, 0], ["Br", "8h", 0, 0.0029, 0.2382], ["Br", "8i", 0.2413, 0.25, 0.9965]], "relaxed_in": "r²SCAN+rVV10", "starting_structure": "a calculated one from the Alexandria database"}, "ground_state": {"method": "r²SCAN+rVV10", "program": "dft", "energy_above_hull_meV_per_atom": 22, "magnetic_order": "none"}, "notes_on_the_results": {"notes": ["As the potential relaxes it, without DFT, the interstitial can rest in several forms. The lowest turned up only along one of the paths, and is spread out, with 3 Li atoms off their sites in place of 2, whose sites span 4.75 Å. Form A, which is 0.15 eV higher, is a pair of Li atoms 3.48 Å apart, in place of one on a site of Li. Form B, which is 0.40 eV higher, is at (0.25, 0.25, 0.75), with 6 Br at 2.71 to 2.78 Å and 2 Li at 2.76 Å. Form C, which is 0.48 eV higher, is a pair of Li atoms 3.41 Å apart, in place of one on a site of Li. Form D, which is 0.63 eV higher, is at (0.50, 0.00, 0.00), with 6 Br at 2.75 to 2.95 Å, 4 Na at 3.97 to 4.15 Å, 2 Cd at 4.08 Å and 2 Li at 2.86 Å.", "For the lowest interstitial, the limiting saddle, the other forms and the other saddles, DFT's energy is that of a structure which the potential relaxed and DFT didn't, since DFT's forces on it were already small.", "In the potential, and before any correction for the cell's size, the limiting hop has a resting place on the way, 0.08 eV below the saddle.", "On the potential's interstitial and saddle, r²SCAN+rVV10 found forces of 0.02 eV/Å (rms), for which the change from relaxing, under 0.02 eV, was only estimated.", "Of 9 candidate hops, the potential has a finished band for 7. The search dropped 2 of the 9 beforehand, for lying over about 5 eV halfway or for sliding to another resting place. With no correction for the cell's size, it has the limiting hop's top at 0.51 eV. The lowest hops that this calculation left to the potential are one from form A to form A, in which 2 atoms move, but not in step, by 2.02 and 2.02 Å, with its top at 0.14 eV; one from form C to form D, of 1.94 Å along ⟨201⟩, at 0.61 eV.", "The easiest path, which crosses the crystal along a, takes 0.17 eV, by a calculation that rests partly on structures which only the potential relaxed.", "To the potential this lattice is squeezed, with a mean pressure of 0.5 GPa, which can shift its own values.", "In the supercell the potential has 0.14 eV for the saddle that limits its own easiest path, and on the same structures, with no atom moved, a second potential, PET-OMat, has 0.15 eV."]}, "run_times": {"this_property": ["The learned potential PET-MAD, relaxations and nudged elastic bands for an interstitial's hops, then single points of the smaller cell in PET-OMat (57 atoms, at least 7 paths, minima and saddles relaxed again with 281 atoms): 3.6 min on 16 vCPUs (AMD EPYC).", "The learned potential PET-MAD, finite-difference Hessian to precondition DFT's steps, 8 runs (57 atoms): 43 to 53 s each on 4 vCPUs (AMD EPYC), summing to 6.6 min.", "r²SCAN+rVV10 single point, 8 runs (57 atoms, 1 k-point, charged cell): 28 to 51 s each on 4 vCPUs (Intel Xeon), summing to 5.3 min.", "Together these used 1.7 vCPU-hours."]}}